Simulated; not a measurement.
{"formula": "K2LiTbCl6", "space_group": "P2_1/c", "property": "band gap", "method": {"name": "HSE06, without phonons or spin–orbit coupling", "program": "our DFT code"}, "notes": ["Real 4f levels can lie within the gap, and absorb light below it.", "Coordinates of k are in the reciprocal axes of the conventional cell.", "The remaining notes are on the crystal's structure and ground state.", "Tb is calculated as trivalent, with its 4f electrons held in the core, so their moment and levels are left out. Its PAW file is pslibrary's, regenerated with an added f projector that was set by agreement with VASP."], "values": {"band_gap_eV": 6.77, "gap_type": "direct", "valence_top_at": "Γ", "conduction_bottom_at": "Γ", "least_direct_gap_eV": 6.77}, "structure": {"cell": {"a": 7.029, "b": 7.302, "c": 12.227, "beta": 124.63}, "sites": [["K", "4e", 0.2295, 0.0651, 0.7487], ["Li", "2a", 0, 0, 0], ["Tb", "2d", 0.5, 0, 0.5], ["Cl", "4e", 0.153, 0.2038, 0.4568], ["Cl", "4e", 0.2573, 0.7, 0.4585], ["Cl", "4e", 0.328, 0.0155, 0.2447]], "relaxed_in": "r²SCAN+rVV10", "starting_structure": "a calculated one from the Alexandria database"}, "ground_state": {"method": "r²SCAN+rVV10", "program": "our DFT code", "energy_above_hull_meV_per_atom": 25, "band_gap_eV": 5.86, "magnetic_order_without_4f_moments": "none"}, "notes_on_the_results": {"notes": ["The valence bands are as high at the zone-boundary point k = (0.5, 0.5, −0.5), to within 0.01 eV."], "on_the_method": {"known_error": "In our tests on 19 halides to which it gave over 6 eV, HSE06 was 2 eV narrower than the measured gap on average."}}, "run_times": {"this_property": ["Our DFT code, HSE06 single point with band energies (20 atoms, 12 k-points, bands at 8 k-points): 3.1 min on 16 vCPUs (Intel Xeon)."]}}